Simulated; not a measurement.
{"molecule": "SeCl(NCO)", "what": "The cross section and rate for the ionisation of chloro(isocyanato)selenium by electrons, with its polarisability, in the gas", "formula": "CClNOSe", "ligands": {"NCO": "isocyanato"}, "about": "Each species is calculated as one molecule in vacuum, in its lowest form found. Molecules are chosen to fill series, and some have never been made.", "series": ["The ions of MCl(NCO), in the gas", "The ions of Se(NCO)X, in the gas", "The ions of SeClX, in the gas", "The ions of SeCl₂₋ₙ(NCO)ₙ, in the gas"], "method": {"structure": "The lowest form found of the neutral, a singlet, from starts that the learned potential OrbMol-v2 proposed. It was relaxed in ωB97X-D3(BJ), in PySCF.", "cross_section": "The binary-encounter-Bethe (BEB) model of Kim and Rudd (Phys. Rev. A 50, 3954), a formula with no fitted constant, on the binding and kinetic energies of Hartree–Fock orbitals from PySCF 2.15.1. Those are in def2-TZVP. The level with the largest share (95%) of the orbital that ωB97X-D3(BJ)'s ion lacks is moved to ωB97M-V's vertical ionisation energy, as is any that lies above that, and the others keep Hartree–Fock's energies, which are often too deep. The rates depend strongly on those levels, so they're rougher than the peak. It's the total over all the ions that a collision gives, but leaves out excitation followed by autoionisation. Orbitals of like energies are listed together. Atoms beyond Ne have that basis uncontracted, and SBKJC core potentials, after Huo and Kim (Chem. Phys. Lett. 319, 576). Ionisation from those cores is left out.", "on_G₀W₀'s_levels": "The same sum, on ωB97X-D3(BJ)'s orbitals in that basis, with their binding energies from PySCF's G₀W₀ (density-fitted, by analytic continuation), and with no level moved. Each estimates a band of the photoelectron spectrum, without spin–orbit coupling, though beyond about 20 eV a real band often breaks up into satellites. Levels that DFT puts deeper than 40 eV only keep DFT's energies, and are marked so. A level's make-up is Löwdin's, in the free atoms' orbitals.", "dipole_and_polarisability": "ωB97M-V without its VV10 term, in PySCF, with all electrons in x2c-TZVPPall and diffuse functions. The polarisability is the electronic part alone, from the dipole in small static fields."}, "checks_against_measurements": ["On 13 measured peak cross sections of main-group molecules (etchants, CO2 and halides of Si, Ga, Ge and Sn), BEB on Hartree–Fock's levels is off by a mean of 1.54 Å² (20.6%), and it misses the limits that were set beforehand (20% in values, 50% in their differences, and 85% of those with the right sign). Its mean signed error is -9.8%, and its largest is 3.71 Å². Its differences between related molecules are 38% off, and 10 of the 11 that are clearly not zero have the right sign. On those 13, BEB on G₀W₀'s levels is off by 22.7%, and misses the limits too. On 7 more (alcohols, oxides of nitrogen and C2H2), which are too few to judge, the two are off by 12.5% and 20.6%, or 16.1% and 19.5% with a rough value for SiMe4.", "The rates, and the cross sections away from the peak, aren't checked.", "On 240 measured photoelectron bands up to 20 eV, of 50 small closed-shell molecules with no metal (matched in order), G₀W₀ is off by a mean of 0.24 eV (1.6%) and at most 1.0 eV, which passes the limit of 3% that was set beforehand. On 58 measured first bands of closed shells, many with heavy atoms, G₀W₀ is off by a mean of 0.15 eV (1.3%) and at most 0.5 eV, which passes the limit of 3% that was set beforehand. Radicals' aren't checked.", "On 16 measured polarisabilities (of hydrides, halides, three metallocenes and OsO4), ωB97M-V is off by a mean of 0.31 Å³ (3.6%), which passes the limit of 6% that was set beforehand, as do its trends. It had no case like this one, so this counts as unchecked."], "vertical_ionisation_energy_eV": {"ωB97M-V": 9.17, "PBE0-D3(BJ)": 9.05, "r²SCAN-D4": 8.91, "B2GP-PLYP-D3(BJ)": 9.1, "CCSD(T)": 9.19}, "Hartree–Fock_orbitals_[binding_eV,kinetic_eV,electrons]": [[9.6, 26.8, 2, "moved to the ionisation energy"], [12.8, 37.3, 2], [13.2, 39.3, 2], [13.6, 32.5, 2], [14.7, 27.8, 4], [18.3, 45.1, 4], [18.7, 39.6, 2], [20.6, 68.4, 2], [25.9, 24.5, 2], [31.0, 16.1, 2], [35.1, 53.8, 2], [40.5, 75.3, 2], [310.8, 435.9, 2], [425.0, 601.9, 2], [561.4, 794.4, 2]], "BEB_cross_section_Å²": {"10 eV": 0.15, "12 eV": 0.519, "15 eV": 1.37, "20 eV": 3.49, "30 eV": 6.79, "50 eV": 9.69, "70 eV": 10.4, "100 eV": 10.3, "200 eV": 8.26, "500 eV": 4.9, "1000 eV": 2.98}, "its_peak": {"eV": 78, "Å²": 10.5}, "BEB_rate_coefficient_for_Maxwellian_electrons_m³_per_s": {"kT = 2 eV": {"value": 2.8e-16, "with_the_methods'_highest_and_lowest_ionisation_energies": [2.7e-16, 3.2e-16]}, "kT = 3 eV": {"value": 2.1e-15, "with_the_methods'_highest_and_lowest_ionisation_energies": [2.1e-15, 2.3e-15]}, "kT = 5 eV": {"value": 1.3e-14, "with_the_methods'_highest_and_lowest_ionisation_energies": [1.3e-14, 1.4e-14]}, "kT = 10 eV": {"value": 6.9e-14, "with_the_methods'_highest_and_lowest_ionisation_energies": [6.9e-14, 7.1e-14]}}, "on_G₀W₀'s_levels": {"G₀W₀_levels_[binding_eV,kinetic_eV,electrons,make-up]": [[9.2, 29.2, 2, "64% Se 4p"], [12.1, 41.5, 4, "40% Cl 3p, 36% N 2p"], [12.8, 34.3, 2, "59% Cl 3p"], [13.5, 26.6, 2, "47% Cl 3p, 30% Se 4p"], [14.0, 27.9, 2, "37% Cl 3p, 34% Se 4p"], [16.5, 44.7, 4, "36% O 2p, 34% C 2p"], [17.1, 48.8, 2, "31% O 2p"], [18.1, 59.5, 2, "39% O 2p"], [22.9, 24.3, 2, "42% Se 4s, 24% N 2p"], [26.6, 18.5, 2, "65% Cl 3s"], [29.8, 52.4, 2, "43% N 2s, 24% C 2p"], [34.5, 76.5, 2, "55% O 2s"], [283.9, 435.2, 2, "99% C 1s", "DFT's"], [393.6, 601.3, 2, "100% N 1s", "DFT's"], [524.8, 793.7, 2, "100% O 1s", "DFT's"]], "BEB_cross_section_Å²": {"10 eV": 0.129, "12 eV": 0.477, "15 eV": 1.68, "20 eV": 4.16, "30 eV": 7.83, "50 eV": 11.0, "70 eV": 11.7, "100 eV": 11.4, "200 eV": 9.14, "500 eV": 5.39, "1000 eV": 3.27}, "its_peak": {"eV": 76, "Å²": 11.7}, "BEB_rate_coefficient_for_Maxwellian_electrons_m³_per_s": {"kT = 2 eV": 3e-16, "kT = 3 eV": 2.3e-15, "kT = 5 eV": 1.5e-14, "kT = 10 eV": 7.9e-14}, "agreement": "Its first level, at 9.23 eV, is 1% above ωB97M-V's vertical ionisation energy. Its peak is 12% above that on Hartree–Fock's levels, and its rate at kT = 3 eV is 14% above theirs."}, "in_ωB97M-V": {"dipole_moment_D": 1.85, "mean_polarisability_Å³": 9.31}, "atoms_in_ωB97X-D3(BJ)_Å": "Se 0.000 0.000 0.000; Cl 0.244 -1.117 1.821; O -2.830 -2.560 0.099; C -2.158 -1.677 -0.247; N -1.515 -0.743 -0.674", "run_times": ["ωB97X-D3(BJ) relaxations of a neutral species, with its vibrations, and its single points in four functionals and with spin–orbit coupling, and its ions at that structure, its Hartree–Fock orbitals and its dipole in small fields, in PySCF (5 atoms): 452 s on 4 vCPUs (AMD EPYC).", "ωB97X-D3(BJ) single points of a neutral and its cation, with the neutral's Hartree–Fock orbitals and G0W0 levels, in PySCF (5 atoms): 53 s on 4 vCPUs (Intel Xeon)."]}